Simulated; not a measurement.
{"series": "The ions of BHₙ(NH2), in the gas", "what_changes": "the number of H ligands, n", "about": "These values are gathered from the members' own records, and the series may have further members that aren't given here. A pair of members is compared in the methods that have both. The methods disagree on it if two put it in opposite orders, each by more than any stated margin, and it's otherwise too close to tell if one is within that margin. Signs are counted likewise. A percentage is null where the mean size is within the margin. Agreement between methods doesn't show that they're right.", "quantities": [{"quantity": "the vertical ionisation energy, in eV", "methods_and_checks": ["Single points in PySCF, in a triple-zeta basis with diffuse functions (quadruple zeta for CCSD(T)), on ωB97X-D3(BJ) structures, with a shared spin–orbit shift and, unless the value is vertical, zero-point energy. A member may never have been made. The check that follows covers only the members that are marked as within it. On 58 measured vertical ionisation energies of main-group molecules (all closed-shell, and mostly halides, hydrides and organics), ωB97M-V is off by a mean of 0.14 eV (1.3%), which passes the limit of 3% that was set beforehand, as do its trends."], "members": [{"member": "B(NH2)", "note": "It's within the check.", "ωB97M-V": 9.12, "PBE0-D3(BJ)": 8.87, "r²SCAN-D4": 8.71, "B2GP-PLYP-D3(BJ)": 8.92, "CCSD(T)": 9.14}, {"member": "BH(NH2)", "ωB97M-V": 7.92, "PBE0-D3(BJ)": 8.19, "r²SCAN-D4": 8.26, "B2GP-PLYP-D3(BJ)": 8.05, "CCSD(T)": 8.05}, {"member": "BH2(NH2)", "note": "It's within the check.", "ωB97M-V": 11.37, "PBE0-D3(BJ)": 11.28, "r²SCAN-D4": 11.26, "B2GP-PLYP-D3(BJ)": 11.28, "CCSD(T)": 11.37}], "agreement": {"margin": 0.05, "all methods": {"on_each_member's_sign": {"agree": 3, "disagree": 0}, "on_each_pair's_order": {"agree": 3, "disagree": 0}}, "PBE0-D3(BJ) against ωB97M-V": {"on_each_member's_sign": {"agree": 3, "disagree": 0}, "on_each_pair's_order": {"agree": 3, "disagree": 0}, "mean_difference": -0.0233, "mean_absolute_difference_as_percent_of_the_mean_size": 2.1, "mean_absolute_difference_in_changes_between_members_as_percent_of_their_mean_size": 15.1}, "r²SCAN-D4 against ωB97M-V": {"on_each_member's_sign": {"agree": 3, "disagree": 0}, "on_each_pair's_order": {"agree": 3, "disagree": 0}, "mean_difference": -0.06, "mean_absolute_difference_as_percent_of_the_mean_size": 3.0, "mean_absolute_difference_in_changes_between_members_as_percent_of_their_mean_size": 21.7}, "B2GP-PLYP-D3(BJ) against ωB97M-V": {"on_each_member's_sign": {"agree": 3, "disagree": 0}, "on_each_pair's_order": {"agree": 3, "disagree": 0}, "mean_difference": -0.0533, "mean_absolute_difference_as_percent_of_the_mean_size": 1.5, "mean_absolute_difference_in_changes_between_members_as_percent_of_their_mean_size": 9.6}, "CCSD(T) against ωB97M-V": {"on_each_member's_sign": {"agree": 3, "disagree": 0}, "on_each_pair's_order": {"agree": 3, "disagree": 0}, "mean_difference": 0.05, "mean_absolute_difference_as_percent_of_the_mean_size": 0.5, "mean_absolute_difference_in_changes_between_members_as_percent_of_their_mean_size": 3.8}}}, {"quantity": "the adiabatic ionisation energy, in eV", "methods_and_checks": ["Single points in PySCF, in a triple-zeta basis with diffuse functions (quadruple zeta for CCSD(T)), on ωB97X-D3(BJ) structures, with a shared spin–orbit shift and, unless the value is vertical, zero-point energy. A member may never have been made. Each ion has the lowest form that any start reached. Other isomers weren't searched for, and may lie lower. The check that follows covers only the members that are marked as within it. On 34 measured adiabatic ionisation energies of main-group molecules (mostly small hydrides, halides and alkyls, and none of Ga, In, Sn or Zn), ωB97M-V is off by a mean of 0.16 eV (1.6%), which passes the limit of 3% that was set beforehand, as do its trends."], "members": [{"member": "B(NH2)", "ωB97M-V": 9.04, "PBE0-D3(BJ)": 8.78, "r²SCAN-D4": 8.63, "B2GP-PLYP-D3(BJ)": 8.84, "CCSD(T)": 9.07}, {"member": "BH(NH2)", "ωB97M-V": 6.78, "PBE0-D3(BJ)": 7.04, "r²SCAN-D4": 7.11, "B2GP-PLYP-D3(BJ)": 6.88, "CCSD(T)": 6.92}, {"member": "BH2(NH2)", "ωB97M-V": 10.43, "PBE0-D3(BJ)": 10.3, "r²SCAN-D4": 10.18, "B2GP-PLYP-D3(BJ)": 10.43, "CCSD(T)": 10.54}], "agreement": {"margin": 0.05, "all methods": {"on_each_member's_sign": {"agree": 3, "disagree": 0}, "on_each_pair's_order": {"agree": 3, "disagree": 0}}, "PBE0-D3(BJ) against ωB97M-V": {"on_each_member's_sign": {"agree": 3, "disagree": 0}, "on_each_pair's_order": {"agree": 3, "disagree": 0}, "mean_difference": -0.0433, "mean_absolute_difference_as_percent_of_the_mean_size": 2.5, "mean_absolute_difference_in_changes_between_members_as_percent_of_their_mean_size": 14.2}, "r²SCAN-D4 against ωB97M-V": {"on_each_member's_sign": {"agree": 3, "disagree": 0}, "on_each_pair's_order": {"agree": 3, "disagree": 0}, "mean_difference": -0.11, "mean_absolute_difference_as_percent_of_the_mean_size": 3.8, "mean_absolute_difference_in_changes_between_members_as_percent_of_their_mean_size": 20.3}, "B2GP-PLYP-D3(BJ) against ωB97M-V": {"on_each_member's_sign": {"agree": 3, "disagree": 0}, "on_each_pair's_order": {"agree": 3, "disagree": 0}, "mean_difference": -0.0333, "mean_absolute_difference_as_percent_of_the_mean_size": 1.1, "mean_absolute_difference_in_changes_between_members_as_percent_of_their_mean_size": 8.2}, "CCSD(T) against ωB97M-V": {"on_each_member's_sign": {"agree": 3, "disagree": 0}, "on_each_pair's_order": {"agree": 3, "disagree": 0}, "mean_difference": 0.0933, "mean_absolute_difference_as_percent_of_the_mean_size": 1.1, "mean_absolute_difference_in_changes_between_members_as_percent_of_their_mean_size": 3.0}}}, {"quantity": "the peak of the total cross section for ionisation by electrons, in Å²", "methods_and_checks": ["The binary-encounter-Bethe (BEB) model, on PySCF's Hartree–Fock orbitals with its threshold moved to DFT's ionisation energy, or on G₀W₀'s levels from ωB97X-D3(BJ). Both have core potentials beyond Ne. On 13 measured peak cross sections of main-group molecules (etchants, CO2 and halides of Si, Ga, Ge and Sn), BEB on Hartree–Fock's levels is off by a mean of 1.54 Å² (20.6%), and it misses the limits that were set beforehand (20% in values, 50% in their differences, and 85% of those with the right sign). On those 13, BEB on G₀W₀'s levels is off by 22.7%, and misses the limits too. On 7 more (alcohols, oxides of nitrogen and C2H2), which are too few to judge, the two are off by 12.5% and 20.6%, or 16.1% and 19.5% with a rough value for SiMe4."], "members": [{"member": "B(NH2)", "BEB on Hartree–Fock's levels": 4.62, "BEB on G₀W₀'s levels": 4.82}, {"member": "BH(NH2)", "BEB on Hartree–Fock's levels": 5.01, "BEB on G₀W₀'s levels": 5.26}, {"member": "BH2(NH2)", "BEB on Hartree–Fock's levels": 5.07, "BEB on G₀W₀'s levels": 5.37}], "agreement": {"BEB on G₀W₀'s levels against BEB on Hartree–Fock's levels": {"on_each_member's_sign": {"agree": 3, "disagree": 0}, "on_each_pair's_order": {"agree": 3, "disagree": 0}, "mean_difference": 0.25, "mean_absolute_difference_as_percent_of_the_mean_size": 5.1, "mean_absolute_difference_in_changes_between_members_as_percent_of_their_mean_size": 22.2}}}, {"quantity": "the mean static electronic polarisability, in Å³", "methods_and_checks": ["ωB97M-V without its VV10 term, in PySCF, with all electrons in x2c-TZVPPall and diffuse functions. The polarisability is the electronic part alone, from the dipole in small static fields. The check that follows covers only the members that are marked as within it. On 16 measured polarisabilities (of hydrides, halides, three metallocenes and OsO4), ωB97M-V is off by a mean of 0.31 Å³ (3.6%), which passes the limit of 6% that was set beforehand, as do its trends."], "members": [{"member": "B(NH2)", "ωB97M-V": 4.76}, {"member": "BH(NH2)", "ωB97M-V": 4.46}, {"member": "BH2(NH2)", "ωB97M-V": 3.96}]}]}